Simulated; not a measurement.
{"formula": "C14H20N2O3", "space_group": "C2", "property": "Bader charges", "method": {"name": "r²SCAN+rVV10, with Bader's analysis of the density", "program": "our DFT code", "known_error": "In our tests on over 100 crystals, our DFT code's and VASP's mean charges of an element differed by 0.01 e in the median, and by about 0.3 e at most, in perchlorates, where our DFT code's match a calculation with all the electrons."}, "notes": ["Sites are numbered by element in the order of the structure's list, and are given only where an element's atoms differ by 0.05 e or more.", "A Bader charge is not an oxidation state: in a salt it's usually smaller, and in an alloy it also counts how the atoms share the space.", "Our own script averages the atoms' charges, and gives any maximum of the density on a bond between two like atoms of a non-metal or metalloid to those atoms.", "The remaining notes are on the crystal's structure and ground state.", "In a crystal of molecules, the gap in r²SCAN+rVV10 was typically 35 to 45% narrower than by G₀W₀ in our tests."], "values": {"mean_charges_e": {"C": 0.23, "H": 0.11, "O": -1.1, "N": -1.06}, "charges_of_unlike_sites_e": {"C1": 0.0, "C2": -0.03, "C3": -0.03, "C4": 0.03, "C5": 0.03, "C6": 0.03, "C7": 1.5, "C8": 0.03, "C9": 0.35, "C10": 1.5, "C11": -0.04, "C12": -0.02, "C13": -0.02, "C14": -0.04, "H1": 0.06, "H2": 0.01, "H3": 0.01, "H4": 0.06, "H5": 0.06, "H6": 0.02, "H7": 0.02, "H8": -0.01, "H9": -0.01, "H10": 0.0, "H11": 0.49, "H12": 0.0, "H13": 0.52, "H14": 0.07, "H15": 0.02, "H16": 0.0, "H17": 0.05, "H18": 0.08, "H19": 0.06, "H20": 0.63, "O1": -1.26, "O2": -1.27, "O3": -0.77, "N1": -1.34, "N2": -0.77}, "mean_basin_volumes_Å3": {"C": 8.7, "H": 5.6, "O": 16.3, "N": 13.0}}, "structure": {"cell": {"a": 14.151, "b": 5.055, "c": 18.111, "beta": 105.34}, "sites": [["C", "4c", 0.0743, 0, 0.1235], ["C", "4c", 0.089, 0.428, 0.7129], ["C", "4c", 0.0951, 0.4377, 0.7906], ["C", "4c", 0.089, 0.9405, 0.2648], ["C", "4c", 0.1071, 0.8824, 0.4075], ["C", "4c", 0.1227, 0.8452, 0.1962], ["C", "4c", 0.1213, 0.9455, 0.0597], ["C", "4c", 0.1334, 0.78, 0.3364], ["C", "4c", 0.1347, 0.6216, 0.6795], ["C", "4c", 0.1338, 0.7903, 0.5505], ["C", "4c", 0.146, 0.6409, 0.8357], ["C", "4c", 0.1413, 0.6899, 0.4737], ["C", "4c", 0.1871, 0.8241, 0.7249], ["C", "4c", 0.192, 0.8326, 0.8025], ["H", "4c", -0.0034, 0.9469, 0.1035], ["H", "4c", 0.009, 0.9296, 0.2518], ["H", "4c", 0.0279, 0.913, 0.3958], ["H", "4c", 0.0501, 0.2684, 0.6776], ["H", "4c", 0.0613, 0.284, 0.8163], ["H", "4c", 0.0775, 0.2126, 0.1354], ["H", "4c", 0.1023, 0.5012, 0.4607], ["H", "4c", 0.1091, 0.1496, 0.2753], ["H", "4c", 0.1092, 0.5739, 0.3261], ["H", "4c", 0.1057, 0.6346, 0.1864], ["H", "4c", 0.1235, 0.4059, 0.581], ["H", "4c", 0.1412, 0.0759, 0.4234], ["H", "4c", 0.1271, 0.3492, 0.0375], ["H", "4c", 0.1497, 0.65, 0.8962], ["H", "4c", 0.2024, 0.8648, 0.2087], ["H", "4c", 0.2133, 0.7777, 0.3477], ["H", "4c", 0.219, 0.6437, 0.4803], ["H", "4c", 0.2234, 0.9728, 0.6995], ["H", "4c", 0.2322, 0.9913, 0.8373], ["H", "4c", 0.2461, 0.1828, 0.9734], ["O", "4c", 0.1344, 0.0277, 0.5662], ["O", "4c", 0.1403, 0.7174, 0.0414], ["O", "4c", 0.1756, 0.1328, 0.9599], ["N", "4c", 0.1298, 0.5949, 0.6011], ["N", "4c", 0.1423, 0.16, 0.0245]], "relaxed_in": "r²SCAN+rVV10", "starting_structure": "a measured one from the Crystallography Open Database"}, "ground_state": {"method": "r²SCAN+rVV10", "program": "our DFT code", "energy_above_hull_meV_per_atom": 154, "magnetic_order": "none"}, "notes_on_the_results": {"notes": ["The remaining notes are on the crystal's structure and ground state.", "Its volume ends 8% smaller than in the measured structure from which it began. The calculation leaves out thermal and zero-point expansion."]}, "run_times": {"this_property": ["Our DFT code, r²SCAN+rVV10 single point with Bader charges (78 atoms, 80 k-points): 62 s on 16 vCPUs (Intel Xeon)."]}}